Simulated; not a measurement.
{"formula": "La4Mg7Ge6", "space_group": "C2/m", "property": "surface energy and work function", "of": {"face": "(0 0 1)", "terminations": ["Mg, with LaMg at 1.16 Å beneath it as cut", "LaMg, with Ge at 0.44 Å beneath it as cut"]}, "method": {"name": "r²SCAN on a slab", "program": "dft", "known_error": "In our r²SCAN tests on four faces of Fe and Ni, work functions were 0.25 to 1.0 eV too low, and Fe's mean surface energy matched measurement; other magnets' are untested."}, "notes": ["The slab was started in the crystal's magnetic order, and no other was tried at the face.", "The surface stress is rough: in our test on one face of a metal, it went from 0.8 to 1.9 N/m with the mesh and the thickness.", "The cut breaks 15.9 La–Mg (3.41 to 3.66 Å), 10.6 Mg–Ge (2.83 to 2.93 Å), 5.3 La–Ge (3.25 Å), 5.3 La–La (3.84 Å) and 5.3 Mg–Mg (3.04 Å) bonds per nm², for the two new faces together.", "The slab's two sides differ, so its energy and stress are their means, and any pair of numbers is in the order of the terminations.", "The slab is bare and stoichiometric. A learned potential (PET-OMat) chose its cut and starting positions, from which r²SCAN relaxed it, with its middle held. A reconstruction may have been missed, and no other thickness was tried."], "caution": "The crystal's structure or ground state is in some doubt; see the notes after the results.", "values": {"mean_surface_energy_J_per_m2": 0.93, "work_function_eV": [3.1, 2.55], "mean_tensile_surface_stress_averaged_over_directions_N_per_m": 1.1, "outer_atoms_move_out_from_slab_middle_A": [{"Mg": -0.13}, {"La": 0.05, "Mg": -0.18}]}, "structure": {"cell": {"a": 16.903, "b": 4.467, "c": 12.682, "beta": 122.14}, "sites": [["La", "4i", 0.1304, 0, 0.3408], ["La", "4i", 0.2334, 0, 0.1101], ["Mg", "2a", 0, 0, 0], ["Mg", "4i", 0.1877, 0, 0.6559], ["Mg", "4i", 0.4412, 0, 0.1063], ["Mg", "4i", 0.4615, 0, 0.3627], ["Ge", "4i", 0.1043, 0, 0.8074], ["Ge", "4i", 0.352, 0, 0.4713], ["Ge", "4i", 0.3798, 0, 0.8504]], "relaxed_in": "r²SCAN", "starting_structure": "a measured one from the Crystallography Open Database", "slab": {"atoms": 17, "thickness_A": 10.7, "surface_cell": {"a": 4.47, "b": 8.74, "gamma": 104.8}}}, "ground_state": {"method": "r²SCAN", "program": "dft", "energy_above_hull_meV_per_atom": 0, "magnetic_order": "ferromagnetic", "kind_of_order_is_decided_in_this_method": false}, "notes_on_the_results": {"notes": ["Another cut of this face gives 0.92 J/m².", "The remaining notes are on the crystal's structure and ground state.", "The magnetic order is undecided, since a rougher run with opposed spins, which are slight within the atomic spheres, ended near or below parallel spins and wasn't followed up. DFT often gives a metal weak moments that the real one lacks, so this one's may not be real."]}, "run_times": {"this_property": ["The learned potential PET-OMat, first guess at the structure, which DFT may not use (17 atoms): 7 s on 4 vCPUs (Intel Xeon).", "The learned potential PET-OMat, screening and relaxations of candidate slabs, 3 runs (at most 96 atoms): from 41 s (1 face) to 3.4 min (15 faces) on 16 vCPUs, summing to 4.7 min.", "r²SCAN relaxation in a fixed cell, 2 runs (34 atoms, spin-polarised, cell with vacuum, 5 steps): 8 s (27 k-points) and 10 s (25 k-points) on one H100 GPU.", "r²SCAN relaxation in a fixed cell, 5 runs (spin-polarised, cell with vacuum): from 2.6 min (34 atoms, 25 k-points, 5 steps) to 9.9 min (68 atoms, 15 k-points, 5 steps) on 16 vCPUs, summing to 27 min.", "r²SCAN single point (34 atoms, 65 k-points, spin-polarised, cell with vacuum): 8 s on one H100 GPU.", "r²SCAN single point, 9 runs (spin-polarised): from 2.5 min (17 atoms, 91 k-points, cell with vacuum) to 15 min (85 atoms, 20 k-points, cell with vacuum) on 16 vCPUs, summing to 60 min.", "Together these used 25 vCPU-hours and 26 s of an H100.", "These runs were for 5 cuts of its faces together."]}}